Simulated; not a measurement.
{"formula": "HfMnSi", "space_group": "P-62m", "property": "relaxed structure and formation energy", "method": {"name": "r²SCAN", "program": "dft", "known_error": "On magnetic metals in our tests, it missed measured formation enthalpies by 0.08 eV per atom and volumes by 2% on average. Its competing phases and elements may have used any of our builds. Put on one zero, their energies agreed within 0.13 meV per atom in nine of ten, but about one magnetic run in fifty ended in another state."}, "notes": ["A learned potential took the relaxation's first steps, and DFT finished it. No distortion of lower symmetry was looked for, except any that an order of spins or orbitals brings, so the crystal may be unstable against one.", "The values with spin–orbit coupling rest on a further run, with no atom moved and the spins started along c. All the others leave it out.", "The hull is built from a list of measured and predicted phases of these elements, in the same method. Most of those were relaxed by a learned potential and then loosely by DFT, which in a few left the potential's cell as it was.", "In our tests the cohesive energies of 22 transition metals missed by 0.4 eV per atom on average, and a compound carries its elements' errors in proportion.", "The states at the Fermi level are averaged over about 0.1 eV.", "A label such as Si1 counts that element's sites, in the structure's order.", "The formation energy is relative to hcp Hf, antiferromagnetic δ-Mn (lower in r²SCAN than its usual form) and diamond Si.", "r²SCAN can give a metal moments that are too large, or that the real one lacks, and can choose the wrong order.", "r²SCAN's large moments on Mn made several metals' volumes over 5% too large in our tests."], "structure": {"cell": {"a": 6.609, "c": 3.738}, "sites": [["Hf", "3f", 0.414, 0, 0], ["Mn", "3g", 0.7566, 0, 0.5], ["Si", "1a", 0, 0, 0], ["Si", "2d", "1/3", "2/3", 0.5]], "relaxed_in": "r²SCAN", "before_relaxation": {"source": "a calculated one from the Open Quantum Materials Database", "space_group": "P-62m", "cell": {"a": 6.702, "c": 3.374}, "sites": [["Hf", "3f", 0.404, 0, 0], ["Mn", "3g", 0.7487, 0, 0.5], ["Si", "1a", 0, 0, 0], ["Si", "2d", "1/3", "2/3", 0.5]]}}, "values": {"formation_energy_eV_per_atom": -0.718, "energy_above_hull_meV_per_atom": 5, "cohesive_energy_eV_per_atom": 5.47, "band_gap_eV": 0.0, "states_at_fermi_level_per_eV_per_atom": 0.35, "unenhanced_sommerfeld_coefficient_mJ_per_K2_per_mol_of_atoms": 0.82, "density_g_per_cm3": 9.21, "volume_Å3_per_atom": 15.71, "magnetic_order": "ferromagnetic", "kind_of_order_is_decided_in_this_method": true, "net_moment_μB_per_formula_unit": 2.65, "formation_energy_with_spin_orbit_eV_per_atom": -0.719, "band_gap_with_spin_orbit_eV": 0.0, "states_at_fermi_level_with_spin_orbit_per_eV_per_atom": 0.35, "dimensions_of_bonding": 3, "is_polar": false, "nearest_neighbours_Å": {"Mn–Si": 2.47, "Hf–Si": 2.73}, "neighbours": {"Hf": "5 Si (4 at 2.73 and 1 at 2.74 Å), 6 Mn (2 at 2.94 and 4 at 3.03 Å) and 4 Hf at 3.45 Å", "Mn": "4 Si (2 at 2.47 and 2 at 2.55 Å), 2 Mn at 2.79 Å and 6 Hf (2 at 2.94 and 4 at 3.03 Å)", "Si1": "6 Mn at 2.47 Å and 3 Hf at 2.74 Å", "Si2": "3 Mn at 2.55 Å and 6 Hf at 2.73 Å"}, "shortest_distances_of_other_pairs_Å": {"Si–Si": 3.74}, "lowest_mixture_of_other_formulas": [{"formula": "Hf3Mn2Si3", "space_group": "Cmcm", "share_of_atoms": 0.889, "formation_energy_eV_per_atom": -0.714, "structure_is_by_analogy": true}, {"formula": "Mn", "share_of_atoms": 0.111}], "energy_above_that_mixture_meV_per_atom": -83}, "notes_on_the_results": {"notes": ["The crystal lies 5 meV per atom above another structure of this formula, one from the Materials Project in space group Pnma. That structure has a formation energy of −0.723 eV per atom and 15.6 Å³ per atom, and is listed with 12 atoms in its primitive cell. On its own mesh of k-points, that structure's gap is zero in r²SCAN. The Materials Project or the COD lists a sample in that space group.", "The relaxed crystal is itself among the listed phases, one built by analogy with a form of HfMnGe."]}, "run_times": {"relaxation_and_ground_state": ["The learned potential PET-OMat, first guess at the structure, which DFT may not use (9 atoms): 12 s on 4 vCPUs (AMD EPYC).", "r²SCAN single point, 12 runs (spin-polarised): from 11 s (9 atoms, 112 k-points) to 41 s (18 atoms, 162 k-points, light settings) on 4 vCPUs (AMD EPYC), summing to 4.5 min.", "r²SCAN single point, 10 runs (spin-polarised): from 16 s (18 atoms, 135 k-points, light settings) to 45 s (36 atoms, 81 k-points, light settings) on 16 vCPUs, summing to 5.0 min.", "r²SCAN relaxation, 3 runs (spin-polarised, 6 steps): from 16 s (9 atoms, 396 k-points) to 88 s (18 atoms, 144 k-points) on 16 vCPUs (AMD EPYC), summing to 2.6 min.", "r²SCAN single point with band energies (9 atoms, 832 k-points, bands at 148 k-points, spin-polarised): 21 s on 16 vCPUs (AMD EPYC).", "r²SCAN single point with density of states (9 atoms, 200 k-points, 1,600-point k-mesh for the density of states, spin-polarised): 15 s on 16 vCPUs (Intel Xeon).", "r²SCAN+SOC single point with density of states (9 atoms, 200 k-points, 1,600-point k-mesh for the density of states): 37 s on 16 vCPUs (AMD EPYC).", "Together these used 2.7 vCPU-hours."]}}